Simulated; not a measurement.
{"material": "amorphous SiO₂/largely crystalline HfO₂ with an oxide layer of 75% Pb and 25% Cs", "family": "dipole layers between amorphous silica and largely crystalline hafnia", "design": {"dopant": "Cs", "codopant": "Pb", "share": 75}, "added_cations_1e14_per_cm2": {"Cs": 1.81, "Pb": 5.44}, "method": "Learned potentials made this structure. NEP89 quenched the two films, and PET-MAD relaxed them, and then, with every mass set to 25 u, melted the middle of the stack at 5000 K, held it at 3200 K for 4.5 ps, cooled it to 1400 K in 9 ps and then to 100 K, and relaxed it. r²SCAN at 500 eV (PAW, Γ point, dipole correction) then relaxed it for up to 12 steps, towards 0.12 eV/Å. Atoms tagged 0 stayed where the potentials put them, and those tagged 2 moved as one body. The undoped stacks' and crystalline oxides' values were calculated beforehand in the DFT code, with the same PAW files. A threshold shift is the vacuum step of a blank, which is the same stack with a layer of HfO₂, less this stack's.", "check_against_measurements": "This method missed its check: for six elements, differences between mean shifts were 0.32 V off, where 0.25 was allowed and predicting no change gives 0.44. That supports a large change's direction, and not its size. The other quantities are unchecked. No measured shift was compared for Cs. No measured shift was compared for Pb.", "limits": "There is no silicon channel, gate metal or fixed charge, and the layer was put at the interface by hand. The potentials have no explicit long-range electrostatics. PET-MAD's energies favour large dipoles more than r²SCAN's do, so it probably exaggerates differences between layers. The slab's free faces can set its gap. The melt's height is fixed by an assumed volume for each oxide, which the added thickness mostly repeats.", "note": "This is one small glass. Its step scatters from glass to glass by 0.6 to 1.2 V, depending on the layer, so only the mean of many is a prediction. A state's shares are as the DFT code divides it among the atoms, and another division would give other shares.", "zero_of_the_shifts": "The blank only adds HfO₂ to HfO₂, which should shift nothing, yet its vacuum step lies 0.26 ± 0.05 V from that of the stack with no layer, for an unknown cause. So the zero of these shifts is unsure by about that much, and those from the blank were mostly more negative than the measured ones.", "threshold_shift_of_all_cells_V": {"mean": -1.32, "standard_error": 0.08, "cells": 127, "mean_from_the_stack_with_no_layer": -1.052}, "r2SCAN": {"vacuum_step_hafnia_less_silica_eV": -0.12, "slab_gap_eV": 2.706, "highest_filled_state_shares": {"O": 0.95, "Si": 0.0, "Hf": 0.05, "Cs": 0.0, "Pb": 0.0}, "lowest_empty_state_shares": {"O": 0.37, "Si": 0.02, "Hf": 0.02, "Cs": 0.01, "Pb": 0.57}, "threshold_shift_V": -2.265, "largest_force_left_eV_per_angstrom": 0.727, "dopants": {"Cs": {"effective_coordination_number": 5.85, "oxygen_bond_angstrom": 3.103, "share_of_its_oxygens_on_Si": 0.46, "share_of_its_oxygens_on_Hf": 0.54}, "Pb": {"effective_coordination_number": 3.25, "oxygen_bond_angstrom": 2.322, "share_of_its_oxygens_on_Si": 0.44, "share_of_its_oxygens_on_Hf": 0.56}}, "Si_O_Si_bridges": 45, "oxygens_on_one_Si": 6, "O_O_bonds": 0}, "structure_from_the_learned_potentials": {"cell_angstrom": [10.5, 10.5, 30.0], "elements": "O Si Si Si O O O Si O O O Si Si O Si O Si Si Si O Si O O Si O O O Si Si O O O O O Si O O Si O O Si O O O O Si O O Si O O O O Si O Si O O O Si Si O O Si O O O O O O O O Hf O O Hf O O O O Hf O O Hf Hf O Hf O O O Hf O Hf O O O O O Hf O Hf O O O Hf O O Hf O O Hf Hf O O Hf O O O O Hf Hf O O O O Hf O Hf O O Hf O O O Hf O O O Hf O Hf O O Hf O Cs Pb O O Pb O Pb O Cs Pb O Pb O Pb", "tags": "111000111110010001101110010110011100010110000011001010110000011100100001212122111212211222111112212121112212111121222211221111222212112222221121111111111111111", "positions_angstrom": [[4.273, 2.774, 12.336], [5.278, 3.304, 11.106], [6.704, 6.995, 9.197], [1.159, 3.825, 6.027], [6.919, 7.622, 6.043], [6.469, 1.469, 6.264], [10.032, 4.446, 10.048], [0.532, 0.756, 11.697], [8.415, 8.694, 12.891], [4.704, 7.458, 13.074], [3.877, 8.933, 11.123], [8.874, 3.632, 6.353], [10.361, 4.846, 8.528], [9.957, 6.946, 14.272], [3.841, 4.795, 5.831], [1.033, 4.197, 7.614], [7.846, 0.888, 6.942], [7.056, 0.811, 10.023], [4.253, 10.132, 10.125], [4.77, 3.497, 5.432], [8.878, 5.332, 10.798], [1.711, 1.687, 12.377], [7.965, 0.255, 11.227], [8.081, 8.376, 6.927], [1.217, 0.791, 8.264], [7.525, 6.226, 13.398], [1.856, 8.238, 7.445], [4.544, 7.48, 11.42], [0.515, 10.468, 9.455], [8.982, 2.022, 6.646], [10.392, 9.069, 8.897], [8.356, 4.261, 11.915], [5.904, 7.444, 10.53], [9.425, 6.617, 11.612], [2.26, 1.358, 7.161], [3.602, 4.779, 7.43], [3.718, 9.927, 8.655], [8.41, 10.305, 12.726], [2.317, 4.683, 5.239], [10.25, 1.192, 10.304], [3.333, 1.415, 12.259], [7.567, 8.204, 8.486], [1.594, 2.268, 6.013], [10.159, 4.002, 5.401], [4.715, 6.122, 5.51], [6.066, 3.047, 6.315], [5.838, 4.616, 11.943], [5.826, 10.292, 9.962], [0.318, 7.854, 7.92], [0.245, 6.421, 8.694], [1.285, 10.025, 10.875], [8.157, 9.908, 6.386], [9.982, 0.366, 12.862], [4.162, 3.597, 8.373], [7.519, 0.453, 13.888], [7.176, 4.694, 12.958], [7.372, 3.883, 5.791], [3.384, 2.216, 7.974], [7.768, 0.681, 8.527], [3.17, 9.232, 7.278], [5.41, 7.195, 6.519], [4.268, 3.824, 9.957], [7.715, 5.82, 9.741], [8.929, 7.147, 13.101], [5.585, 6.609, 8.034], [2.811, 0.039, 6.385], [3.623, 0.982, 10.731], [9.612, 7.793, 6.8], [8.996, 4.578, 7.675], [4.389, 8.449, 6.587], [5.712, 3.369, 7.887], [3.515, 6.271, 11.15], [4.226, 0.052, 24.333], [4.292, 2.99, 18.692], [5.698, 0.053, 22.948], [3.441, 10.498, 20.707], [2.933, 8.809, 24.705], [8.218, 7.051, 22.753], [7.401, 6.782, 18.78], [3.406, 1.181, 16.504], [0.504, 1.813, 19.527], [8.221, 3.552, 22.754], [2.585, 4.488, 16.345], [4.226, 3.552, 24.335], [6.81, 5.305, 23.239], [9.476, 5.47, 20.79], [2.729, 2.871, 17.357], [5.693, 7.053, 22.945], [0.127, 1.802, 24.756], [0.126, 8.803, 24.758], [3.38, 7.203, 20.664], [1.783, 8.704, 21.028], [5.894, 1.682, 19.425], [0.512, 6.8, 18.486], [1.852, 5.365, 21.066], [2.972, 0.053, 22.747], [5.374, 8.801, 24.761], [2.055, 0.11, 19.213], [9.478, 3.552, 24.336], [6.968, 3.682, 14.168], [1.559, 5.306, 23.234], [4.417, 1.795, 20.925], [4.613, 0.071, 18.908], [2.9, 7.888, 18.756], [1.563, 1.804, 23.232], [0.442, 7.055, 22.943], [7.026, 5.241, 21.135], [6.813, 1.802, 23.241], [9.494, 1.679, 20.825], [7.023, 1.814, 21.121], [8.059, 7.055, 20.593], [0.472, 5.169, 19.614], [5.698, 3.553, 22.948], [6.987, 3.394, 19.052], [1.562, 8.805, 23.231], [0.447, 0.054, 22.942], [0.124, 5.304, 24.758], [5.371, 5.304, 24.761], [4.284, 5.382, 20.253], [8.284, 3.57, 20.624], [9.476, 7.053, 24.335], [8.224, 0.046, 22.755], [0.855, 1.992, 17.388], [1.832, 1.901, 21.091], [10.042, 0.03, 18.906], [8.424, 10.386, 20.486], [2.97, 3.555, 22.751], [9.481, 0.05, 24.334], [8.184, 5.305, 24.709], [8.187, 1.805, 24.71], [0.792, 8.809, 19.229], [2.93, 5.308, 24.704], [4.422, 8.78, 20.986], [7.326, 0.369, 18.934], [6.811, 8.803, 23.238], [2.966, 7.062, 22.749], [0.445, 3.555, 22.943], [2.934, 1.805, 24.704], [4.223, 7.054, 24.334], [5.374, 1.802, 24.761], [3.334, 3.557, 20.608], [9.837, 3.539, 19.182], [8.184, 8.802, 24.711], [3.306, 9.975, 17.481], [3.94, 0.484, 13.414], [7.068, 8.19, 16.105], [10.204, 0.274, 16.631], [4.024, 8.81, 16.031], [7.169, 8.832, 21.137], [3.603, 5.383, 13.1], [9.552, 8.512, 20.252], [3.107, 8.971, 14.003], [1.289, 9.291, 17.128], [10.162, 4.138, 15.001], [5.833, 5.257, 18.448], [1.872, 3.6, 19.156], [5.928, 1.71, 14.678], [6.404, 2.272, 10.549], [2.113, 6.854, 16.733]]}, "structure_after_r2SCAN": {"cell_angstrom": [10.5, 10.5, 30.0], "elements": "O Si Si Si O O O Si O O O Si Si O Si O Si Si Si O Si O O Si O O O Si Si O O O O O Si O O Si O O Si O O O O Si O O Si O O O O Si O Si O O O Si Si O O Si O O O O O O O O Hf O O Hf O O O O Hf O O Hf Hf O Hf O O O Hf O Hf O O O O O Hf O Hf O O O Hf O O Hf O O Hf Hf O O Hf O O O O Hf Hf O O O O Hf O Hf O O Hf O O O Hf O O O Hf O Hf O O Hf O Cs Pb O O Pb O Pb O Cs Pb O Pb O Pb", "tags": "111000111110010001101110010110011100010110000011001010110000011100100001212122111212211222111112212121112212111121222211221111222212112222221121111111111111111", "positions_angstrom": [[4.22, 2.812, 12.294], [5.25, 3.295, 11.069], [6.713, 6.983, 9.209], [1.159, 3.825, 6.027], [6.919, 7.622, 6.043], [6.469, 1.469, 6.264], [10.07, 4.443, 10.052], [0.538, 0.682, 11.714], [8.315, 8.631, 12.826], [4.79, 7.557, 13.108], [3.856, 8.825, 11.053], [8.874, 3.632, 6.353], [10.361, 4.846, 8.528], [9.777, 7.09, 14.451], [3.841, 4.795, 5.831], [1.033, 4.197, 7.614], [7.846, 0.888, 6.942], [7.029, 0.777, 10.005], [4.258, 10.068, 10.129], [4.77, 3.497, 5.432], [8.922, 5.303, 10.834], [1.722, 1.588, 12.398], [7.991, 0.213, 11.157], [8.081, 8.376, 6.927], [1.217, 0.791, 8.264], [7.524, 6.11, 13.414], [1.856, 8.238, 7.445], [4.528, 7.382, 11.477], [0.533, 10.459, 9.459], [8.982, 2.022, 6.646], [10.392, 9.069, 8.897], [8.372, 4.19, 11.893], [5.866, 7.338, 10.534], [9.494, 6.526, 11.742], [2.26, 1.358, 7.161], [3.602, 4.779, 7.43], [3.718, 9.927, 8.655], [8.364, 10.249, 12.661], [2.317, 4.683, 5.239], [10.284, 1.173, 10.327], [3.346, 1.418, 12.22], [7.567, 8.204, 8.486], [1.594, 2.268, 6.013], [10.159, 4.002, 5.401], [4.715, 6.122, 5.51], [6.066, 3.047, 6.315], [5.883, 4.608, 11.8], [5.834, 10.216, 9.965], [0.318, 7.854, 7.92], [0.245, 6.421, 8.694], [1.296, 9.971, 10.864], [8.157, 9.908, 6.386], [9.961, 0.236, 12.838], [4.162, 3.597, 8.373], [7.435, 0.426, 13.768], [7.143, 4.604, 12.87], [7.372, 3.883, 5.791], [3.384, 2.216, 7.974], [7.768, 0.681, 8.527], [3.17, 9.232, 7.278], [5.41, 7.195, 6.519], [4.231, 3.827, 9.941], [7.797, 5.868, 9.766], [8.855, 7.117, 13.144], [5.585, 6.609, 8.034], [2.811, 0.039, 6.385], [3.63, 0.933, 10.71], [9.612, 7.793, 6.8], [8.996, 4.578, 7.675], [4.389, 8.449, 6.587], [5.712, 3.369, 7.887], [3.47, 6.174, 11.401], [3.744, 0.371, 23.707], [3.816, 3.284, 18.021], [5.217, 0.372, 22.322], [2.955, 10.842, 20.106], [2.452, 9.129, 24.079], [7.737, 7.37, 22.127], [6.944, 6.96, 18.164], [2.859, 1.36, 15.936], [0.033, 2.099, 18.907], [7.74, 3.871, 22.129], [2.25, 4.577, 15.429], [3.745, 3.872, 23.709], [6.329, 5.624, 22.613], [9.012, 5.79, 20.181], [2.247, 3.121, 16.661], [5.212, 7.373, 22.32], [-0.354, 2.121, 24.13], [-0.355, 9.123, 24.132], [2.896, 7.55, 20.046], [1.265, 9.025, 20.441], [5.408, 2.017, 18.801], [-0.074, 7.058, 17.796], [1.396, 5.685, 20.44], [2.491, 0.373, 22.121], [4.892, 9.12, 24.135], [1.555, 0.418, 18.606], [8.997, 3.871, 23.71], [6.745, 3.603, 14.044], [1.078, 5.626, 22.608], [3.945, 2.143, 20.303], [4.142, 0.386, 18.333], [2.319, 8.26, 18.218], [1.082, 2.124, 22.606], [-0.039, 7.375, 22.317], [6.547, 5.537, 20.513], [6.332, 2.122, 22.615], [9.022, 1.971, 20.19], [6.546, 2.143, 20.477], [7.571, 7.352, 19.978], [0.011, 5.488, 19.019], [5.217, 3.873, 22.322], [6.527, 3.722, 18.374], [1.081, 9.124, 22.605], [-0.034, 0.374, 22.316], [-0.357, 5.623, 24.132], [4.89, 5.623, 24.135], [3.81, 5.706, 19.607], [7.791, 3.898, 20.01], [8.994, 7.372, 23.709], [7.743, 0.366, 22.129], [0.327, 2.319, 16.773], [1.366, 2.242, 20.445], [9.57, 0.312, 18.288], [7.941, 10.69, 19.842], [2.489, 3.874, 22.125], [8.999, 0.37, 23.708], [7.703, 5.624, 24.083], [7.706, 2.124, 24.084], [0.321, 9.098, 18.628], [2.449, 5.628, 24.079], [3.93, 9.121, 20.384], [6.85, 0.705, 18.278], [6.33, 9.122, 22.612], [2.485, 7.382, 22.123], [-0.036, 3.874, 22.317], [2.453, 2.125, 24.078], [3.742, 7.374, 23.708], [4.893, 2.122, 24.135], [2.844, 3.881, 19.961], [9.371, 3.859, 18.613], [7.703, 9.122, 24.085], [2.863, 10.154, 16.966], [4.062, 0.47, 13.294], [6.693, 8.536, 15.829], [9.77, 0.564, 15.978], [3.829, 9.038, 15.673], [6.69, 9.146, 20.485], [3.754, 5.319, 13.463], [9.054, 8.781, 19.592], [3.027, 8.988, 13.673], [0.818, 9.514, 16.473], [8.807, 4.573, 15.935], [5.255, 5.552, 17.796], [1.403, 3.949, 18.466], [5.766, 1.588, 14.631], [6.35, 2.218, 10.528], [1.087, 7.192, 15.816]]}, "run_times": ["melt and quench of 2 cells with the learned potential PET-MAD, 64 runs (159 atoms): 3,173 to 6,071 s each on 4 vCPUs (AMD EPYC).", "r²SCAN relaxation, 127 runs (159 atoms): 117 to 1,198 s each on 16 vCPUs (AMD EPYC, Intel Xeon).", "HSE06 single point, 4 runs (159 atoms): 474 to 796 s each on 16 vCPUs (AMD EPYC, Intel Xeon)."]}